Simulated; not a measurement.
{"material": "NbO on diamond(001)", "family": "contacts to diamond", "design": {"semiconductor": "diamond", "face": "(001)", "contact": "NbO", "termination": null}, "name": "NbO on diamond(001)", "semiconductor": "diamond", "semiconductor_face": "(001)", "contact": "NbO", "contact_structure": "relaxed from COD 1010410", "contact_space_group": "Pm-3m", "spin": "none, so any magnetic order is left out", "terminating_element": null, "segregated_element": null, "method": "Periodic cells of alternating semiconductor and contact, each with two interfaces and its own orientation of the contact, which takes the strain. The learned potential PET-MAD chose each cell's endings and arrangement. Our DFT code then relaxed all but the semiconductor's middle in r²SCAN (PAW, 480 eV). A barrier joins r²SCAN's Fermi level to the bulk's HSE06 band edges through the electrostatic potential in that middle, with spin–orbit coupling in the valence edge. It and the interface energy are means of the cell's two interfaces. The interface energy is against the bulk semiconductor and the strained contact, whose strain energy is the learned potential's, at the chemical potentials given, which are in the middle of any range that is left free, and against the pure element for any added atoms. That with no reservoir has each cell at the potentials that favour it least, of those that the two crystals allow. A relaxation has settled once its forces are under 0.12 eV/Å and the next step promises under 0.03 eV, or once they are under 0.35 eV/Å and two steps have gained under 0.03 eV.", "check_against_measurements": {"summary": "This method failed its comparison with measurements on such contacts. Against published hole barriers of 38 contacts on bare or terminated diamond, it was 0.62 eV off (root mean square), and 0.31 eV too high on average. The difference between two contacts or terminations was 0.66 eV off, which ties with the 0.67 eV of predicting none. Compounds and interface energies are unchecked. That comparison came before terminated faces were made to keep their order, and a rerun of most of those cases was no better. The calculated gap is 5.30 eV, against a measured 5.47 (as quoted by Baumann and Nemanich, Journal of Applied Physics 83, 2072, 1998). So these values are this method's, and aren't known to be a real contact's.", "properties": {}}, "notes": ["with one cell, the barrier is that of the arrangement found, and another search could give a different one", "every interface is clean and at 0 K; the search lets the outer 3 to 4 Å of each crystal mix, which for a reactive metal can take up most or all of the contact, as that may be only 11 Å thick", "the search is short and can miss the lowest arrangement, and the barriers have no image lowering or band bending", "the k-mesh is shifted to leave out the zone's centre, so states at a band's very edge aren't sampled; a negative barrier means that the Fermi level lies in the band, and its size is rough", "VASP supplied the band edges' small steps from the k-mesh to the true extrema, and the spin–orbit shift"], "electron_barrier_eV": 4.17, "hole_barrier_eV": 1.13, "hse06_band_gap_eV": 5.3, "interface_energy_J_per_m2": 1.99, "interface_energy_with_no_reservoir_J_per_m2": 5.35, "values_are": "means over the cells", "cells_without_a_result": 0, "barrier_standard_error_eV": 0.14, "barrier_standard_error_is": "from the 0.14 eV by which such a contact's cells usually scatter", "chemical_potentials_against_the_elements_eV": {"C": 0.0, "Nb": -2.22, "O": -2.22}, "cells": [{"contact_face": "(100)", "contact_strains_percent": [-5.6, -5.6], "area_angstrom2": 31.7, "formula": "C100Nb20O26", "electron_barrier_eV": 4.17, "hole_barrier_eV": 1.13, "interface_energy_J_per_m2": 1.99, "rough_electron_barriers_at_the_semiconductors_upper_and_lower_faces_from_the_field_in_its_middle_eV": [4.3, 4.04], "k_mesh": [6, 6, 1], "largest_force_eV_per_angstrom": 0.302, "relaxation_settled": true, "thickest_mixed_layer_angstrom": 0.0, "contact_atoms": 46, "contact_atoms_over_3.6_angstrom_from_the_semiconductors": 31, "structure_from_the_learned_potential": {"lattice_angstrom": [[2.518, 5.035, 0.0], [-5.035, 2.518, 0.0], [0.238, -0.564, 35.173]], "species": ["O", "O", "Nb", "Nb", "Nb", "Nb", "O", "O", "O", "O", "Nb", "Nb", "O", "O", "C", "C", "C", "C", "C", "C", "C", "C", "C", "C", "C", "C", "C", "C", "C", "C", "C", "C", "C", "C", "C", "C", "C", "C", "C", "C", "C", "C", "C", "C", "C", "C", "C", "C", "C", "C", "C", "C", "C", "C", "C", "C", "C", "C", "C", "C", "C", "C", "C", "C", "C", "C", "C", "C", "C", "C", "C", "C", "C", "C", "C", "C", "C", "C", "C", "C", "C", "C", "C", "C", "C", "C", "C", "C", "C", "C", "C", "C", "C", "C", "C", "C", "C", "C", "C", "C", "C", "C", "C", "C", "C", "C", "C", "C", "C", "C", "C", "C", "C", "C", "O", "O", "Nb", "Nb", "O", "O", "O", "O", "Nb", "O", "O", "Nb", "Nb", "Nb", "O", "O", "O", "O", "Nb", "Nb", "Nb", "Nb", "Nb", "Nb", "O", "O", "O", "O", "O", "O", "Nb", "Nb"], "cartesian_positions_angstrom": [[-0.055, 1.934, -13.748], [-1.331, 5.697, -13.736], [-1.953, 1.302, -13.758], [-4.553, 2.531, -13.657], [-0.609, 3.843, -13.591], [-3.222, 5.112, -13.508], [-1.991, 1.35, -11.849], [-4.482, 2.624, -11.692], [-0.664, 3.8, -11.582], [-3.177, 5.038, -11.511], [1.221, 4.525, -11.167], [-2.557, 3.15, -10.849], [-0.734, 1.299, -9.931], [-0.753, 6.39, -9.895], [1.693, 3.833, -8.94], [-1.759, 3.736, -8.844], [-3.32, 3.74, -8.824], [-1.579, 6.339, -8.819], [-1.168, 1.267, -8.776], [-3.687, 5.062, -8.102], [1.313, 5.028, -8.031], [-1.358, 5.023, -8.043], [-1.329, 2.52, -8.007], [-3.779, 2.534, -7.961], [0.023, 2.541, -7.19], [-0.016, 5.001, -7.19], [0.023, 0.06, -7.075], [-2.521, 5.051, -7.065], [-2.538, 2.454, -7.061], [0.01, 3.775, -6.27], [0.007, 1.29, -6.229], [-0.005, 6.258, -6.225], [-2.522, 3.768, -6.21], [-2.514, 6.311, -6.206], [1.26, 3.788, -5.342], [-1.258, 1.259, -5.34], [-1.252, 3.772, -5.351], [-3.774, 3.786, -5.329], [-1.255, 6.281, -5.326], [-1.26, 2.518, -4.453], [1.26, 5.04, -4.448], [-1.257, 5.03, -4.445], [1.256, 2.525, -4.448], [-3.776, 2.516, -4.446], [0.0, 5.036, -3.561], [-2.518, 2.518, -3.561], [-2.518, 5.036, -3.561], [0.0, 0.0, -3.561], [0.0, 2.518, -3.561], [0.0, 6.294, -2.67], [-2.518, 3.777, -2.67], [-2.518, 6.294, -2.67], [0.0, 1.259, -2.67], [0.0, 3.777, -2.67], [1.259, 3.777, -1.78], [-1.259, 1.259, -1.78], [-1.259, 3.777, -1.78], [-1.259, 6.294, -1.78], [-3.777, 3.777, -1.78], [1.259, 5.036, -0.89], [-1.259, 2.518, -0.89], [-1.259, 5.036, -0.89], [-3.777, 2.518, -0.89], [1.259, 2.518, -0.89], [-2.518, 5.036, 0.0], [0.0, 0.0, 0.0], [0.0, 2.518, 0.0], [0.0, 5.036, 0.0], [-2.518, 2.518, 0.0], [-2.518, 6.294, 0.89], [0.0, 1.259, 0.89], [0.0, 3.777, 0.89], [-2.518, 1.259, 0.89], [-2.518, 3.777, 0.89], [-1.259, 3.777, 1.78], [-1.259, 6.294, 1.78], [-3.777, 3.777, 1.78], [1.259, 3.777, 1.78], [-1.259, 1.259, 1.78], [-1.259, 5.036, 2.67], [-3.777, 2.518, 2.67], [1.259, 2.518, 2.67], [1.259, 5.036, 2.67], [-1.259, 2.518, 2.67], [0.0, 2.518, 3.561], [0.0, 5.036, 3.561], [-2.518, 2.518, 3.561], [-2.518, 5.036, 3.561], [0.0, 0.0, 3.561], [-2.521, 3.777, 4.444], [-2.512, 6.296, 4.443], [0.012, 6.283, 4.456], [-0.012, 1.269, 4.45], [0.004, 3.775, 4.454], [-3.775, 3.794, 5.306], [-1.254, 6.268, 5.315], [1.266, 3.8, 5.343], [-1.263, 3.759, 5.345], [-1.258, 1.266, 5.385], [-3.779, 2.512, 6.123], [1.282, 2.568, 6.211], [-1.28, 4.968, 6.234], [1.267, 5.062, 6.279], [-1.261, 2.52, 6.291], [-4.94, 2.521, 7.068], [-2.62, 2.509, 7.132], [0.077, 2.536, 7.135], [-2.528, 5.024, 7.171], [-0.055, 5.044, 7.17], [0.396, 1.259, 7.899], [-2.139, 6.314, 7.952], [-0.506, 6.292, 7.985], [-2.982, 3.744, 8.013], [0.151, 3.792, 8.02], [-0.426, 1.188, 9.04], [-0.567, 3.763, 9.22], [-2.041, 2.381, 9.581], [1.54, 4.145, 9.702], [-4.054, 2.069, 10.582], [0.72, 5.62, 10.815], [-3.493, 5.106, 10.701], [-1.88, 3.17, 11.414], [-4.06, 2.094, 12.515], [0.135, 1.405, 12.712], [-1.118, 5.191, 12.867], [-3.065, 4.778, 12.594], [-1.668, 0.506, 12.784], [-0.67, 3.215, 12.988], [-0.423, 3.249, 15.065], [-4.224, 2.008, 14.944], [-2.973, 4.515, 14.954], [-1.706, 0.724, 14.987], [1.479, 3.88, 14.826], [-2.364, 2.629, 15.005], [-0.524, 3.226, 17.17], [-4.164, 2.013, 17.126], [-2.959, 4.467, 17.141], [-1.728, 0.771, 17.121], [0.175, 1.36, 17.148], [-1.087, 5.137, 17.144], [-0.462, 3.247, 19.336], [-4.244, 1.986, 19.277], [-2.976, 4.497, 19.343], [-1.719, 0.709, 19.231], [1.432, 3.851, 19.472], [-2.351, 2.622, 19.208]]}, "structure_relaxed_in_r2scan": {"lattice_angstrom": [[2.518, 5.035, 0.0], [-5.035, 2.518, 0.0], [0.243, -0.451, 35.274]], "species": ["O", "O", "Nb", "Nb", "Nb", "Nb", "O", "O", "O", "O", "Nb", "Nb", "O", "O", "C", "C", "C", "C", "C", "C", "C", "C", "C", "C", "C", "C", "C", "C", "C", "C", "C", "C", "C", "C", "C", "C", "C", "C", "C", "C", "C", "C", "C", "C", "C", "C", "C", "C", "C", "C", "C", "C", "C", "C", "C", "C", "C", "C", "C", "C", "C", "C", "C", "C", "C", "C", "C", "C", "C", "C", "C", "C", "C", "C", "C", "C", "C", "C", "C", "C", "C", "C", "C", "C", "C", "C", "C", "C", "C", "C", "C", "C", "C", "C", "C", "C", "C", "C", "C", "C", "C", "C", "C", "C", "C", "C", "C", "C", "C", "C", "C", "C", "C", "C", "O", "O", "Nb", "Nb", "O", "O", "O", "O", "Nb", "O", "O", "Nb", "Nb", "Nb", "O", "O", "O", "O", "Nb", "Nb", "Nb", "Nb", "Nb", "Nb", "O", "O", "O", "O", "O", "O", "Nb", "Nb"], "cartesian_positions_angstrom": [[-0.083, 1.883, -13.764], [-1.372, 5.642, -13.757], [-2.001, 1.285, -13.779], [-4.544, 2.491, -13.685], [-0.692, 3.772, -13.609], [-3.231, 4.983, -13.491], [-2.007, 1.273, -11.877], [-4.581, 2.525, -11.721], [-0.619, 3.784, -11.62], [-3.206, 4.998, -11.488], [1.184, 4.496, -11.048], [-2.564, 3.108, -10.873], [-0.729, 1.28, -9.93], [-0.759, 6.369, -9.917], [1.68, 3.829, -8.939], [-1.759, 3.749, -8.861], [-3.302, 3.736, -8.837], [-1.561, 6.329, -8.819], [-1.151, 1.265, -8.765], [-3.684, 5.056, -8.105], [1.309, 5.028, -8.025], [-1.352, 5.023, -8.036], [-1.33, 2.526, -8.025], [-3.77, 2.525, -7.97], [0.02, 2.544, -7.201], [-0.016, 5.005, -7.18], [0.027, 0.061, -7.081], [-2.524, 5.053, -7.069], [-2.531, 2.455, -7.07], [0.002, 3.772, -6.27], [0.006, 1.295, -6.236], [-0.008, 6.26, -6.226], [-2.525, 3.768, -6.216], [-2.513, 6.317, -6.21], [1.258, 3.788, -5.348], [-1.261, 1.259, -5.346], [-1.259, 3.774, -5.348], [-3.776, 3.79, -5.335], [-1.259, 6.291, -5.327], [-1.259, 2.517, -4.456], [1.26, 5.04, -4.452], [-1.258, 5.036, -4.449], [1.256, 2.527, -4.451], [-3.777, 2.524, -4.447], [0.0, 5.036, -3.561], [-2.518, 2.518, -3.561], [-2.518, 5.036, -3.561], [0.0, 0.0, -3.561], [0.0, 2.518, -3.561], [0.0, 6.294, -2.67], [-2.518, 3.777, -2.67], [-2.518, 6.294, -2.67], [0.0, 1.259, -2.67], [0.0, 3.777, -2.67], [1.259, 3.777, -1.78], [-1.259, 1.259, -1.78], [-1.259, 3.777, -1.78], [-1.259, 6.294, -1.78], [-3.777, 3.777, -1.78], [1.259, 5.036, -0.89], [-1.259, 2.518, -0.89], [-1.259, 5.036, -0.89], [-3.777, 2.518, -0.89], [1.259, 2.518, -0.89], [-2.518, 5.036, 0.0], [0.0, 0.0, 0.0], [0.0, 2.518, 0.0], [0.0, 5.036, 0.0], [-2.518, 2.518, 0.0], [-2.518, 6.294, 0.89], [0.0, 1.259, 0.89], [0.0, 3.777, 0.89], [-2.518, 1.259, 0.89], [-2.518, 3.777, 0.89], [-1.259, 3.777, 1.78], [-1.259, 6.294, 1.78], [-3.777, 3.777, 1.78], [1.259, 3.777, 1.78], [-1.259, 1.259, 1.78], [-1.259, 5.036, 2.67], [-3.777, 2.518, 2.67], [1.259, 2.518, 2.67], [1.259, 5.036, 2.67], [-1.259, 2.518, 2.67], [0.0, 2.518, 3.561], [0.0, 5.036, 3.561], [-2.518, 2.518, 3.561], [-2.518, 5.036, 3.561], [0.0, 0.0, 3.561], [-2.51, 3.776, 4.442], [-2.518, 6.296, 4.444], [-0.0, 6.284, 4.457], [0.003, 1.27, 4.454], [0.006, 3.775, 4.461], [-3.76, 3.792, 5.314], [-1.265, 6.266, 5.326], [1.267, 3.805, 5.354], [-1.26, 3.747, 5.355], [-1.26, 1.265, 5.372], [-3.773, 2.512, 6.132], [1.286, 2.564, 6.214], [-1.274, 4.962, 6.242], [1.267, 5.072, 6.284], [-1.265, 2.504, 6.295], [-4.945, 2.522, 7.067], [-2.615, 2.503, 7.133], [0.075, 2.531, 7.132], [-2.522, 5.031, 7.173], [-0.045, 5.028, 7.18], [0.383, 1.251, 7.9], [-2.15, 6.324, 7.959], [-0.505, 6.29, 7.984], [-2.99, 3.744, 8.007], [0.157, 3.776, 8.009], [-0.44, 1.166, 9.053], [-0.548, 3.762, 9.209], [-2.014, 2.408, 9.565], [1.528, 4.146, 9.721], [-4.104, 2.082, 10.662], [0.675, 5.62, 10.842], [-3.468, 5.129, 10.779], [-1.784, 3.183, 11.382], [-4.185, 2.097, 12.579], [0.103, 1.435, 12.766], [-1.156, 5.22, 12.898], [-3.056, 4.652, 12.659], [-1.754, 0.697, 12.789], [-0.597, 3.289, 12.956], [-0.477, 3.313, 15.045], [-4.27, 2.068, 14.968], [-3.021, 4.568, 14.964], [-1.756, 0.799, 15.021], [1.424, 3.958, 14.851], [-2.407, 2.684, 14.899], [-0.503, 3.312, 17.192], [-4.256, 2.06, 17.174], [-3.005, 4.575, 17.172], [-1.748, 0.798, 17.178], [0.14, 1.428, 17.179], [-1.117, 5.205, 17.17], [-0.485, 3.311, 19.376], [-4.265, 2.06, 19.337], [-3.0, 4.574, 19.388], [-1.747, 0.792, 19.305], [1.407, 3.924, 19.476], [-2.376, 2.699, 19.458]]}}], "notes_on_the_results": {"notes": ["the search could add or remove atoms at the chemical potentials given, as if from a reservoir, and the interface energy includes what that gained; had the two crystals been their only source, with pure elements left over, the same cells would give 5.35 J/m², or less if those elements reacted in turn"]}, "run_times": ["structure search with the learned potential PET-MAD (146 atoms): 799 s on 16 vCPUs (Intel Xeon).", "r²SCAN relaxation in our DFT code (146 atoms): 279 s on 16 vCPUs (Intel Xeon).", "r²SCAN single point in our DFT code (146 atoms): 427 s on 16 vCPUs (Intel Xeon)."]}